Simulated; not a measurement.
{"formula": "K3Tl(SeO4)2", "space_group": "P-3m1", "property": "band gap", "method": {"name": "HSE06, without phonons or spin–orbit coupling, but for the values that name the coupling", "program": "dft", "known_error": "In our tests on crystals other than halides to which it gave 4 to 6 eV, HSE06 missed 14 measured band gaps by 0.4 eV on average, nearly always too narrow, and 28 edges of absorption by as much, either way."}, "notes": ["The change that spin–orbit coupling makes to the gap is from HSE06 made self-consistent with it."], "values": {"band_gap_eV": 4.8, "gap_type": "indirect", "valence_top_at": "H", "conduction_bottom_at": "A", "least_direct_gap_eV": 5.13, "least_direct_gap_at": "M", "band_gap_with_spin_orbit_eV": 4.66, "least_direct_gap_with_spin_orbit_eV": 4.98}, "structure": {"cell": {"a": 6.019, "c": 8.155}, "sites": [["K", "1a", 0, 0, 0], ["K", "2d", "1/3", "2/3", 0.3108], ["Tl", "1b", 0, 0, 0.5], ["Se", "2d", "1/3", "2/3", 0.803], ["O", "2d", "1/3", "2/3", 0.0029], ["O", "6i", 0.1848, 0.8152, 0.7306]], "relaxed_in": "r²SCAN", "starting_structure": "a calculated one, made by putting other elements into a structure from the Materials Project or the Crystallography Open Database and relaxing it with the learned potential PET-OMat"}, "ground_state": {"method": "r²SCAN", "program": "dft", "energy_above_hull_meV_per_atom": 35, "band_gap_eV": 3.94, "band_gap_with_spin_orbit_eV": 3.81, "magnetic_order": "none"}, "run_times": {"this_property": ["HSE06 single point with band energies, 2 runs (14 atoms, 18 k-points): 13 s (bands at 2 k-points) and 19 s (bands at 1 k-point) on 16 vCPUs (Intel Xeon).", "HSE06+SOC single point with band energies (14 atoms, 18 k-points, bands at 1 k-point): 58 s on 16 vCPUs (Intel Xeon).", "Together these used 24 vCPU-minutes."]}}